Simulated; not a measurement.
{"subject": "Diffusion of one Ag adatom on Co(10-10)", "series": ["Adatoms on Co(10-10), in which the adatom changes", "Ag adatoms on metals' hcp (10-10) faces, in which the substrate's metal changes"], "substrate": "The cell has Co₆₄ and one adatom, in 10.06 × 8.18 Å at 90°, and is 23.1 Å high. It was cut from the hcp crystal (a = 2.516 Å in RPBE, and r²SCAN+rVV10's c/a of 1.626), with close-packed rows along x, and its lowest 24 atoms are held. In RPBE the slab's moments of over 0.3 μB are all parallel. The clean slab was relaxed in each semilocal method, also from one random shake, which found nothing lower by over 0.02 eV. No other reconstruction was tried, whatever the real face does.", "method": {"RPBE": "Plane-wave PAW in the DFT code, with a cutoff of 420 eV (the middle of a smooth one), 3 × 4 k-points shifted off Γ, Gaussian smearing of 0.15 eV extrapolated to zero, and a dipole correction. Spin is collinear, with a free moment. Each site and saddle is converged to 0.03 eV/Å on DFT's own forces, and each saddle's DFT curvature along its path is negative or nearly zero, unless a doubt says otherwise. Forces had an SCF tolerance of 1e-6 eV an atom, which is looser than the default. Each energy had the default, and the program's search for lower electronic states. In a magnetic slab that search keeps the order of the slab's moments.", "r²SCAN+rVV10": "Converged in the same way at its own lattice constant (-2.1%), with a cutoff of 510 eV. Its points began at RPBE's, and it had no search of its own for other sites or paths.", "search": "The learned potential PET-OMat-S v1.0.0, corrected to this case's 14 RPBE points, proposed the structures. From 8 unlike places it found 1 site and traced 2 paths between sites, and 1 exchange with one surface atom, of which DFT followed the lowest if it came within about 0.6 eV of the hops. Every energy here is DFT's, but which sites a saddle joins, and the stability of each point in other directions, rest on that corrected potential. An exchange that DFT didn't follow can still end far below the adatom's lowest site.", "left_out": "The energies have no zero-point or thermal part, and no spin–orbit coupling. The cell is neutral, and the surface has no defects but those named."}, "known_errors": ["Against 87 measured barriers on flat faces, mostly of metals, r²SCAN+rVV10's median error is 26% (0.08 eV), more often too high than too low, which misses our mark of 20%. Between cases that share an adatom or a substrate and differ by over 0.1 eV, it has the right order in 169 of 186 pairs, with a mean error of 47% of the mean difference. The measurements have errors too, and those of different laboratories sometimes differ severalfold. On the 67 that all three have, the median errors are 25% in r²SCAN+rVV10, 26% in PBEsol and 19% in RPBE.", "Against 26 measured adsorption energies of metal atoms, nearly all on metals, r²SCAN+rVV10's median error is 26% (0.53 eV; always guessing the measured median gives 15%), and it binds too strongly in 21. That misses our mark of 10%.", "A harder search from other starts, begun on another potential, was made for 24 random cases of this sort. It changed none of 31 barriers by over 0.03 eV, and 2 more had a value in only one of the searches. Rearranged structures are only met by chance, and it met one over 0.1 eV below the usual search's lowest in 1 of those cases. In one its lowest site was 1.6 eV (20%) higher.", "In 15 random cases on flat metals, two more layers with a finer k-mesh and more vacuum changed barriers by a mean of 0.01 eV (2% of their mean size) and at most 0.03 eV, and adsorption energies by a mean of 0.04 eV (1% or less of their mean size) and at most 0.14 eV. In 1 case the larger cell gave no barrier. In one more the two cells' lowest sites were unlike structures, 2.8 eV apart.", "In 11 random cases on flat metals, a wider cell changed barriers by a mean of 0.01 eV (3% of their mean size) and at most 0.07 eV, and adsorption energies by a mean of 0.04 eV (1% of their mean size) and at most 0.11 eV. In one more the two cells' lowest sites were unlike structures, 1.1 eV apart."], "meanings": "An adsorption energy is from the clean slab and the free atom, and is negative where the atom binds. A barrier for hopping is the highest saddle on the lowest route that was found from the adatom's lowest site to a copy of it, less that site's energy. A structure counts as rearranged, and not as a site, if an atom of the slab has left its place, or if the adatom lies over 2 Å below where it would touch the slab from above (by covalent radii).", "energies_eV": {"barrier for hopping, in the easiest direction": {"RPBE": 0.054, "r²SCAN+rVV10": 0.039}, "barrier for hopping, in any other direction": {"RPBE": 0.535, "r²SCAN+rVV10": 0.684}, "adsorption energy": {"RPBE": -2.177, "r²SCAN+rVV10": -3.061}}, "rates_per_second": {"about": "At 25, 100, 250 and 400 °C, for crossing one copy of that saddle from the site that its barrier counts from, by transition-state theory with no tunnelling or recrossing. Every method takes RPBE's prefactors, which treat the adatom alone, on a held slab, as a quantum harmonic oscillator. The prefactors haven't been checked against measurements, and an error of 0.1 eV in a barrier changes a rate 49-fold at 25 °C and 5.6-fold at 400 °C.", "hopping, in the easiest direction": {"prefactor": "1.6e12, 1.6e12, 1.6e12, 1.6e12 (from vibrations of 0.9, 2.1 and 3.6 THz at the site, and 1.1 and 3.8 THz across the saddle)", "RPBE": "2.0e11, 3.1e11, 5.0e11, 6.5e11", "r²SCAN+rVV10": "3.6e11, 4.9e11, 6.9e11, 8.4e11"}, "hopping, in any other direction": {"prefactor": "1.1e12, 1.1e12, 1.1e12, 1.1e12 (from vibrations of 0.9, 2.1 and 3.6 THz at the site, and 1.8 and 3.5 THz across the saddle)", "RPBE": "1.0e3, 6.7e4, 7.9e6, 1.1e8", "r²SCAN+rVV10": "3.1e0, 6.5e2, 2.9e5, 8.5e6"}}, "routes_in_RPBE": {"barrier for hopping, in the easiest direction": "The route runs along the close-packed rows. On the corrected potential the route has 1 move, of 2.5 Å, and advances by (-2.5, 0.0) Å.", "barrier for hopping, in any other direction": "The route runs across the close-packed rows. On the corrected potential the route has 1 move, of 4.1 Å, and advances by (0.0, 4.1) Å."}, "sites_and_saddles_in_RPBE": {"lowest site": {"place": "a long bridge, in the trough", "nearest_neighbours_A": "1 Co at 2.68, 2 Co at 2.71, 1 Co at 2.72", "height_over_the_clean_slab's_outermost_atom_A": 1.75, "most_displaced_atom_of_the_slab": "Co, by 0.02 Å", "adatom's_Bader_charge_e": -0.04, "adatom's_Hirshfeld_moment_muB_along_the_top_layer's": 0.02, "change_in_the_work_function_eV": -0.38, "atoms_around_the_adatom_A": "Ag 0.00 0.00 0.00; Co -1.21 0.00 -2.39; Co 0.07 2.07 -1.75; Co 0.07 -2.07 -1.75; Co 1.34 0.00 -2.37; Co -2.44 2.04 -1.73; Co -2.44 -2.04 -1.73; Co 2.58 2.04 -1.73; Co 2.58 -2.04 -1.73"}, "saddle of the hop in the easiest direction": {"energy_over_the_lowest_site_eV": 0.054, "place": "a hollow of the trough", "nearest_neighbours_A": "1 Co at 2.51, 2 Co at 2.95, 2 Co at 2.96", "height_over_the_clean_slab's_outermost_atom_A": 1.78, "most_displaced_atom_of_the_slab": "Co, by 0.11 Å", "adatom's_Bader_charge_e": -0.04, "adatom's_Hirshfeld_moment_muB_along_the_top_layer's": 0.02, "change_in_the_work_function_eV": -0.36, "adatom's_rough_share_of_the_motion_along_the_path": 0.95, "atoms_around_the_adatom_A": "Ag 0.00 0.00 0.00; Co 0.02 0.00 -2.51; Co -1.23 2.03 -1.75; Co -1.23 -2.03 -1.75; Co 1.26 2.03 -1.75; Co 1.26 -2.03 -1.75; Co -2.51 0.00 -2.38; Co 2.54 0.00 -2.38"}, "saddle of the hop in another direction": {"energy_over_the_lowest_site_eV": 0.535, "place": "a short bridge, on a row", "nearest_neighbours_A": "2 Co at 2.59", "height_over_the_clean_slab's_outermost_atom_A": 2.25, "most_displaced_atom_of_the_slab": "Co, by 0.03 Å", "adatom's_Bader_charge_e": -0.02, "adatom's_Hirshfeld_moment_muB_along_the_top_layer's": -0.02, "change_in_the_work_function_eV": -0.46, "adatom's_rough_share_of_the_motion_along_the_path": 0.98, "atoms_around_the_adatom_A": "Ag 0.00 0.00 0.00; Co 1.28 0.00 -2.25; Co -1.28 0.00 -2.25; Co 0.00 -2.03 -2.84; Co 0.00 2.04 -2.84; Co 2.52 -2.04 -2.87; Co -2.52 -2.04 -2.87; Co 2.52 2.05 -2.87; Co -2.52 2.05 -2.87; Co 0.00 0.00 -4.34"}}, "clean_surface": {"work_function_eV": {"RPBE": 4.54, "r²SCAN+rVV10": 4.82}, "top_layer's_d_band_centre_from_the_Fermi_level_eV": {"RPBE": {"Co": -1.37}}, "largest_Hirshfeld_moment_of_an_atom_muB": {"RPBE": 1.88, "r²SCAN+rVV10": 1.96}}, "free_atom": {"moment_muB": {"RPBE": 1.0, "r²SCAN+rVV10": 1.0}}, "run_times": ["r²SCAN+rVV10 relaxation of a bulk metal in the DFT code (2 atoms): 14 s on 8 vCPUs (AMD EPYC).", "r²SCAN+rVV10 relaxation of a clean slab (64 atoms): 392 s on 16 vCPUs (AMD EPYC).", "RPBE relaxation of a bulk metal in the DFT code (2 atoms): 13 s on 8 vCPUs (AMD EPYC).", "RPBE relaxation of a clean slab, 2 runs (64 atoms): 38 to 169 s each on 16 vCPUs (AMD EPYC).", "search for sites and paths on the learned potential PET-OMat-S v1.0.0 (65 atoms): 103 s on 8 vCPUs (Intel Xeon).", "RPBE single points that steer the search in the DFT code, 3 runs (65 atoms): 14 to 15 s each on one H100.", "search for sites and paths on the learned potential PET-OMat-S v1.0.0, corrected to the DFT points so far, 2 runs (65 atoms): 134 to 154 s each on 8 vCPUs (AMD EPYC).", "RPBE points that settle a minimum, and its search for lower states, in the DFT code (65 atoms): 27 s on one H100.", "RPBE points that settle a saddle, and its search for lower states, in the DFT code, 2 runs (65 atoms): 48 to 63 s each on one H100.", "RPBE single point of a clean slab, with the search for lower states, in the DFT code (64 atoms): 175 s on 16 vCPUs (AMD EPYC).", "RPBE states of a free atom in the DFT code (1 atoms): 10 s on 8 vCPUs (AMD EPYC).", "RPBE single points for the adatom's vibrations in the DFT code, 3 runs (65 atoms): 23 to 37 s each on one H100.", "r²SCAN+rVV10 single point of a clean slab, with the search for lower states, in the DFT code (64 atoms): 408 s on 16 vCPUs (AMD EPYC).", "r²SCAN+rVV10 states of a free atom in the DFT code (1 atoms): 31 s on 8 vCPUs (AMD EPYC).", "r²SCAN+rVV10 points that settle a minimum, and its search for lower states, in the DFT code (65 atoms): 37 s on one H100.", "r²SCAN+rVV10 points that settle a saddle, and its search for lower states, in the DFT code, 2 runs (65 atoms): 49 to 70 s each on one H100."]}